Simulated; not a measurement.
{"formula": "Ca2MgWO6", "space_group": "C2/m", "property": "electric field gradients and quadrupole couplings", "method": {"name": "r²SCAN", "program": "dft", "known_error": "In our tests on 74 crystals, 83 quadrupole couplings of various elements lay typically 10% from the measured ones, and within 25% four times in five, though small ones can be far off."}, "notes": ["The gradients are for atoms at rest. Vzz is the tensor's principal value of largest size. A coupling is the size of eQVzz/h, for the isotope's tabulated quadrupole moment Q (Stone, IAEA, INDC(NDS)-0833, 2021). A site's number counts its element's sites in the structure's order.", "Spin–orbit coupling is left out, which can move the gradients at and beside W. In our tests it moved some heavy elements' by next to nothing, and Bi's in Bi₂Se₃ by over half.", "We haven't compared a gradient at W with measurement, so the known error doesn't cover it.", "The remaining notes are on the crystal's structure and ground state.", "In a wide-gap oxide of Ti, V, Nb, Ta, Mo or W, the gap in r²SCAN is typically 0 to 15% below the measured edge of absorption, by our tests."], "caution": "Some of these results are doubtful; see the notes after them.", "values": {"sites": {"Ca": {"Vzz_1e21_V_per_m2": -2.62, "asymmetry": 0.45, "isotope": "43Ca", "quadrupole_coupling_size_MHz": 2.58, "highest_NQR_line_MHz": 0.541}, "Mg": {"Vzz_1e21_V_per_m2": -0.44, "asymmetry": 0.98, "isotope": "25Mg", "quadrupole_coupling_size_MHz": 2.1, "highest_NQR_line_MHz": 0.558}, "W": {"Vzz_1e21_V_per_m2": 4.3, "asymmetry": 0.94}, "O1": {"Vzz_1e21_V_per_m2": -1.3, "asymmetry": 0.07, "isotope": "17O", "quadrupole_coupling_size_MHz": 0.803, "highest_NQR_line_MHz": 0.241}, "O2": {"Vzz_1e21_V_per_m2": 0.85, "asymmetry": 0.97, "isotope": "17O", "quadrupole_coupling_size_MHz": 0.529, "highest_NQR_line_MHz": 0.14}}}, "structure": {"cell": {"a": 9.448, "b": 5.486, "c": 5.484, "beta": 125.19}, "sites": [["Ca", "4i", 0.2497, 0, 0.733], ["Mg", "2a", 0, 0, 0], ["W", "2d", 0, 0.5, 0.5], ["O", "4i", 0.2617, 0, 0.1664], ["O", "8j", 0.052, 0.2562, 0.312]], "relaxed_in": "r²SCAN", "starting_structure": "a calculated one from the Alexandria database"}, "ground_state": {"method": "r²SCAN", "program": "dft", "energy_above_hull_meV_per_atom": 19, "magnetic_order": "none"}, "notes_on_the_results": {"notes": ["Where the asymmetry is near 1, Vzz's sign and axis say little.", "The remaining notes are on the crystal's structure and ground state.", "The crystal lies 19 meV per atom above another structure of this formula, a measured one (COD 2013468) in space group P2_1/c."]}, "run_times": {"this_property": ["r²SCAN single point with electric field gradients (10 atoms, 7×7×7 k-mesh): 13 s on 4 vCPUs (AMD EPYC)."]}}